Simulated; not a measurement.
{"formula": "Sr2LuReO6", "space_group": "P2_1/c", "property": "magnetic ordering temperature, exchange couplings and magnons", "method": {"name": "r²SCAN fit to collinear orders' energies, with a classical Monte Carlo", "program": "The DFT code and UppASD 6.0.2", "known_error": "On insulators in our tests, it came within a quarter of the measured ordering temperature for 8 of 17, and was mostly too high."}, "notes": ["These values belong to the calculated collinear order, which may well not be the real one, and another order would have others.", "The couplings are from the energies of collinear orders, with the relaxed crystal held. 17 runs were made, in cells of up to 40 atoms. The k-meshes have 32 to 72 points.", "The model leaves out anisotropy, which can hold a collinear order against a small gain.", "The Curie–Weiss temperature is much rougher than an ordering temperature, and can have the wrong sign where couplings compete.", "A coupling's neighbours are the number of such pairs that an atom of its first site has, on average.", "With the same couplings, quantum spins S would have mean-field and Curie–Weiss temperatures (S + 1)/S times as large as these classical ones.", "The values leave out spin–orbit coupling.", "The remaining notes are on the crystal's structure and ground state.", "The magnetic orders were compared without spin–orbit coupling, which is strong on Re, and can change which is lowest.", "r²SCAN can choose the wrong magnetic order, or give one to a crystal that really has none."], "caution": "Some of these results are doubtful; see the notes after them.", "values": {"neel_temperature_K": null, "mean_field_temperature_K": null, "curie_weiss_temperature_K": -6.9, "model_keeps_the_order": false, "magnon_bandwidth_meV": null, "mean_spins_with_what_they_induce_μB": {"Re": 2.0}, "chief_couplings": [{"pair": "Re–Re", "distance_Å": 5.75, "neighbours": 4, "spins": "parallel", "J_meV": 5.14}, {"pair": "Re–Re", "distance_Å": 5.75, "neighbours": 4, "spins": "opposed", "J_meV": 4.39}, {"pair": "Re–Re", "distance_Å": 5.78, "neighbours": 2, "spins": "parallel", "J_meV": -6.53}, {"pair": "Re–Re", "distance_Å": 5.78, "neighbours": 2, "spins": "opposed", "J_meV": -5.18}, {"pair": "Re–Re", "distance_Å": 8.09, "neighbours": 2, "spins": "opposed", "J_meV": -4.2}, {"pair": "Re–Re", "distance_Å": 8.18, "neighbours": 2, "spins": "opposed", "J_meV": -4.03}]}, "structure": {"cell": {"a": 5.777, "b": 5.787, "c": 9.947, "beta": 125.63}, "sites": [["Sr", "4e", 0.2572, 0.0268, 0.7496], ["Lu", "2a", 0, 0, 0], ["Re", "2d", 0.5, 0, 0.5], ["O", "4e", 0.1975, 0.013, 0.2648], ["O", "4e", 0.2691, 0.7117, 0.0381], ["O", "4e", 0.3304, 0.2359, 0.0362]], "relaxed_in": "r²SCAN", "starting_structure": "a calculated one from the Open Quantum Materials Database"}, "ground_state": {"method": "r²SCAN", "program": "dft", "energy_above_hull_meV_per_atom": 4, "magnetic_order": "antiferromagnetic"}, "notes_on_the_results": {"notes": ["They are fitted to E = −Σ J e·e over pairs of unit vectors, so a positive J favours parallel spins. There are 6 couplings, out to 8.2 Å, which take in those of longer bonds. The fit has no separate term for one bond within that reach, at 8.18 Å, so its coupling is either missing or taken in by others. The fit misses the energies by 1.5 meV per spin, where those energies span 52 meV per spin. So large a misfit could hide weak couplings that matter, so the results are rough. One of the orders lies 4.9 meV per spin below the calculated order.", "All of one atom's couplings add up to: Re +16.7 meV. In such a sum each counts as positive where it favours this order. In the model, parallel spins lie 9.3 meV per spin above this order, with the structure held.", "Cooled in UppASD, the model ends in a spiral or canted state, 4.2 meV per spin below this order. That gain is 33.5% of the cooled state's energy. In that state the Re–Re pairs at 5.75 Å that are parallel in this order have a mean cosine of +0.06, and the Re–Re pairs at 5.78 Å that are parallel in this order have a mean cosine of −0.76.", "In a classical Monte Carlo (UppASD) the cooled state orders at 48 K, against 97 K in mean field. Since that state isn't the collinear order that was calculated, neither of its temperatures is given as a value.", "The remaining notes are on the crystal's structure and ground state.", "The ground state's band edges weren't searched for again with spin–orbit coupling, so its gap with that may be too wide.", "Without a U, the gap in r²SCAN of a compound with moments on an open d shell can be several times too narrow."]}, "run_times": {"this_property": ["r²SCAN single point, 17 runs (spin-polarised): from 12 s (20 atoms, 72 k-points) to 65 s (40 atoms, 36 k-points) on 16 vCPUs, summing to 9.8 min.", "UppASD, classical Heisenberg Monte Carlo temperature scan with the model's ground state (4 spins and 32 couplings per cell, supercells of some thousands of spins): 34 s on 16 vCPUs (AMD EPYC).", "Together these used 2.8 vCPU-hours."]}}